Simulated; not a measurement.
{"property": "binding of a point defect to a dislocation", "host": "GaP", "host_structure": "zinc-blende", "dislocation": "30° Shockley partial", "burgers_vector": "1/6⟨112⟩, 2.23 Å long", "line": "⟨110⟩", "glide_plane": "{111}", "core": "P core", "form": "glide set, with its core atoms paired along the line", "defect": "Mn in place of Ga", "series": ["Substitutes for Ga, and its vacancy, at the 30° Shockley partial (P core) in GaP, by defect", "Mn in place of Ga at the dislocations of GaP, by dislocation"], "definition": "The defect's energy in the perfect crystal less that at its best place found at the core, each over the same cell without it, so that a positive value means attraction. The defect is defined by the atoms added and removed, and may take any shape. The main value has the Fermi level at the middle of each method's own gap, and on each side the charge that HSE06 makes stable there, among those found. The cores' own bands keep their filling.", "cell": "A periodic cell of 576 atoms, 15.4 Å long along the line, has two straight dislocations of opposite sign, joined by a ribbon of intrinsic stacking fault. Each lies 19 Å from the nearest other, and the cell was strained to cancel its mean stress, except along the line. The two cores are chemically unlike, and can carry opposite charges, which shifts each one's electrostatic potential. One dislocation takes the defect.", "method": "Plane-wave PAW DFT in our DFT code, at 0 K, with no vibrations or spin–orbit coupling. Every run has a cutoff of 330 eV (the middle of its fade, and below the program's default for many elements) and Gaussian smearing of 0.01 eV. r²SCAN relaxed the structures, at its own lattice. The values in HSE06 and a dielectric-dependent r²SCAN hybrid (10.7% exact exchange, which is 1/ε∞ in r²SCAN) are single points on those. Each supercell's energy follows our DFT code's search for lower electronic states, magnetic ones included. The reference is a perfect supercell of 576 atoms with the same length along the line. Forces are under 0.02 eV/Å, at the k-point (¼, ¼, ¼). Charged cells have Kumagai and Oba's correction, with r²SCAN's static permittivity (a mean of 11.4), and the two cells are aligned by the potential at the atoms farthest from the cores. A charge counts only where our own test finds its carriers bound to the defect, and not spread through the cell or along a core. A carrier that only a hybrid's own relaxation would trap is missed.", "search": "At the core the learned potential PET-OMat made 67 relaxations, from unlike sites and from random leaps. At each charge of the main search another learned potential relaxed 47 starts. DFT relaxed 18 structures: the lowest of those and some sites picked for their strain or bonding, and at other charges its own lowest and some with a bond opened. The perfect crystal was searched likewise, with 6 in DFT.", "known_errors": "This kind of calculation missed its small check against measurements. In Si, r²SCAN binds neutral O 44% and neutral B 90% more strongly than measured, and neutral Au 53% more weakly, though measurements average over sites. A weaker check of sites, mostly against images of nitride alloys, passed with 9 of 10: in eight cases in GaN, AlN and diamond (four from one experiment) r²SCAN puts the solute on the observed side of the core, as its size alone would, and in GaN it picks the dislocation that gathers more Al, but not the one that gathers more Mg. Binding energies in other hosts, and the charge levels, are unchecked. In 15 repeats, a cell with 1.8 times the atoms changed r²SCAN's binding by 0.025 eV (3%) on average, and by up to 0.08 eV (20%) for a charged dopant in GaAs. In 5, a longer line changed it by 0.016 eV (1%) on average. In 29 random cases, two searches from different seeds, one twice as wide and neither with exchanges of atoms, gave main values within 0.05 eV in 25. For a vacancy and an interstitial in SiC they differed by 0.6 and 0.7 eV (19 and 66%). In 6 cases the energy at some charge differed by over 0.1 eV, so the other charges and the levels are less sure. On 67 bindings in 14 semiconductors, r²SCAN in VASP differed by 0.024 eV (2%) on average, and at most by 0.18 eV (43%), for Cu in InP. That leaves out five in which VASP ended in another spin state, and those in which it gave no value. In 58 tests of r²SCAN, PBEsol and RPBE on small cells, these settings gave forces within 0.5% of those at 600 eV with the default cores.", "doubts": ["A charged defect's binding here includes the electrostatic potential of a charged line, which depends on the distance to the other core, and in a real crystal on its screening."], "charge": {"at_the_core": -1, "in_the_perfect_crystal": -1}, "binding_energy_eV": {"r²SCAN": 0.61, "HSE06": 0.65, "dielectric-dependent r²SCAN hybrid": 0.65}, "agreement": "All find attraction. They span 0.04 eV, or 6% of their mean size.", "by_charge": {"+2": {"r²SCAN at the core": "changes the other dislocation's bonds, probably by passing carriers to it", "r²SCAN in the perfect crystal": "4 P at 2.36 Å, 2.0 μB, and metastable, as freeing carriers to a band gains 0.14 eV"}, "+1": {"r²SCAN at the core": "not calculated", "r²SCAN in the perfect crystal": "4 P at 2.36–2.37 Å, 3.0 μB"}, "0": {"r²SCAN at the core": "4 P at 2.38–2.44 Å, 4.0 μB", "r²SCAN in the perfect crystal": "4 P at 2.38 Å, 4.0 μB", "binding_eV": {"r²SCAN": 0.77, "HSE06": 0.84}}, "−1": {"r²SCAN at the core": "4 P at 2.42–2.47 Å, 5.0 μB", "r²SCAN in the perfect crystal": "4 P at 2.40 Å, 5.0 μB", "binding_eV": {"r²SCAN": 0.61, "HSE06": 0.65}}, "−2": {"r²SCAN at the core": "5 P at 2.38–2.82 Å, 4.0 μB, but not stable while the clean core is neutral, so the core itself may hold these carriers", "r²SCAN in the perfect crystal": "leaves electrons in a band"}, "−3": {"r²SCAN at the core": "4 P at 2.43–2.55 Å, 5.0 μB, but not stable while the clean core is neutral, so the core itself may hold these carriers", "r²SCAN in the perfect crystal": "not calculated"}}, "charge_levels": {"about": "Transitions between the charges that count, in eV above the perfect crystal's valence edge, so with no shallow, hydrogen-like ones. HSE06 has only the charges that r²SCAN makes stable in or near its gap, at the core or in the crystal. The core's are given only within the window in which the clean core stays neutral, as judged by the clean array's bands and by opening a bond to trap two carriers.", "r²SCAN": {"crystal's_gap": 1.85, "in_the_perfect_crystal": {"+1/0": 0.01, "0/−1": 0.26}, "window": [0.29, 1.0], "at_the_core": {"0/−1": 0.42}, "binding_eV_with_the_Fermi_level_at_the_window's_ends": [0.74, 0.61]}, "HSE06": {"crystal's_gap": 2.23, "in_the_perfect_crystal": {"0/−1": 0.23}, "window": [0.36, 1.34], "at_the_core": {"0/−1": 0.42}, "binding_eV_with_the_Fermi_level_at_the_window's_ends": [0.71, 0.65]}}, "by_place": {"about": "r²SCAN's binding at each unlike place that it relaxed, with the charge 0 there and in the perfect crystal. It leaves out 3 where the defect didn't hold that charge or the other dislocation changed, which may be lower.", "columns": ["x from the core's middle (Å)", "y", "the clean site's volume (% over the crystal's)", "nearest atoms", "binding (eV)"], "rows": [[-2.1, 0.2, 8.9, "4 P at 2.38–2.44 Å", 0.77], [1.8, 0.2, 9.5, "4 P at 2.38–2.44 Å", 0.74], [0.9, -6.3, -2.9, "4 P at 2.32–2.35 Å", 0.08]]}, "structures_in_r²SCAN": {"about": "Of the main states. Atoms are given in Å from the guest, with z along the line, and at the core y normal to {111}. The crystal's nearest neighbours are 2.36 Å apart. A Löwdin charge depends on its basis, and suits only a comparison of the two places.", "clean_core": {"period_ang": 7.71, "in_7.71_ang_of_line": {"rings_of_3_4_5_or_7_atoms": {"5": 3}, "atoms_without_their_four_usual_neighbours": {"P bonded to 3 Ga and 1 P": 2}}, "shortest_and_longest_bonds_ang": {"Ga–P": [2.31, 2.46], "P–P": [2.26, 2.26]}, "least_and_greatest_bond_angle_deg": [90, 126]}, "at_the_core": {"ang_from_the_core's_middle": 1.7, "side": "level with its middle", "clean_site's_Voronoi_volume_percent_over_the_crystal's": 9.5, "clean_site's_neighbours": {"P": 4}, "electron's_potential_energy_at_the_clean_site_over_the_far_atoms'_eV": -0.38, "nearest_atoms": "4 P at 2.42–2.47 Å", "ang_off_its_site": 0.08, "host_atoms_that_moved_over_0.3_bonds": 0, "Lowdin_charge_e": 1.08, "moment_added_to_the_cell_muB": 5.0, "guest's_Hirshfeld_moment_muB": 4.33, "charge_correction_eV": 0.06, "atoms": ["Mn 0.00 0.00 0.00", "P 1.34 -0.84 1.84", "P -0.19 2.35 -0.58", "P 1.16 -0.75 -2.00", "P -1.97 -0.95 1.15", "Ga -1.34 3.10 1.28", "Ga 0.20 -0.01 3.68", "Ga -1.95 -3.21 0.41", "Ga 2.05 3.15 -0.44", "Ga 1.34 -3.09 -1.88", "Ga 3.47 0.01 1.75", "Ga 3.37 0.03 -2.11", "Ga 1.40 -3.16 2.01", "P -1.91 -0.97 3.39", "Ga 0.24 0.01 -4.02", "P -0.13 2.32 3.30", "Ga -4.02 0.03 0.72", "Ga -1.31 3.14 -2.54"]}, "in_the_perfect_crystal": {"nearest_atoms": "4 P at 2.40 Å", "ang_off_its_site": 0.0, "host_atoms_that_moved_over_0.3_bonds": 0, "Lowdin_charge_e": 1.06, "moment_added_to_the_cell_muB": 5.0, "guest's_Hirshfeld_moment_muB": 4.25, "charge_correction_eV": 0.06, "atoms": ["Mn 0.00 0.00 0.00", "P 1.13 -0.80 -1.95", "P 1.13 -0.80 1.95", "P 0.00 2.40 0.00", "P -2.26 -0.80 0.00", "Ga 0.02 -0.02 -3.85", "Ga 0.02 -0.02 3.85", "Ga -3.35 -0.02 -1.91", "Ga -1.10 3.16 -1.91", "Ga -3.34 -0.02 1.91", "Ga -1.10 3.16 1.91", "Ga 2.21 3.16 0.00", "Ga -2.24 -3.13 0.00", "Ga 3.33 -0.02 -1.94", "Ga 1.13 -3.13 -1.94", "Ga 3.33 -0.02 1.94", "Ga 1.13 -3.13 1.94"]}}, "run_times": ["r²SCAN relaxation of the host alone in the dipole's cell, with a search for lower electronic states, in our DFT code (576 atoms): 46 s on one H200.", "a search of a defect's sites and shapes, with the learned potential PET-OMat, 2 runs (576 atoms): 99 to 262 s each on 16 vCPUs (AMD EPYC, Intel Xeon).", "r²SCAN relaxation of the defect in the dipole's cell, with a search for lower electronic states, in our DFT code, 6 runs (576 atoms): 133 to 298 s each on one H100.", "r²SCAN relaxation of the defect in the dipole's cell, with a search for lower electronic states, in our DFT code, 12 runs (576 atoms): 73 to 169 s each on one H200.", "relaxations with a learned potential, and not DFT, 10 runs (576 atoms): 4 to 12 s each on one shared H100.", "r²SCAN relaxation of the host after the guest has left, in the dipole's cell, with a search for lower electronic states, in our DFT code (576 atoms): 74 s on one H200.", "r²SCAN relaxation of the host after the guest has left, in the dipole's cell, with a search for lower electronic states, in our DFT code (576 atoms): 67 s on one H100.", "HSE06 single point of the defect in the dipole's cell, with a search for lower electronic states, in our DFT code, 2 runs (576 atoms): 180 to 259 s each on one H100.", "HSE06 single point of the host alone in the dipole's cell, with a search for lower electronic states, in our DFT code (576 atoms): 86 s on one H100.", "HSE06 single point of the defect in the dipole's cell, with a search for lower electronic states, in our DFT code (576 atoms): 175 s on one H200.", "r²SCAN relaxation of carriers that the clean core traps, in the dipole's cell, with a search for lower electronic states, in our DFT code, 2 runs (576 atoms): 45 to 58 s each on one H200.", "HSE06 single point of carriers that the clean core traps, in the dipole's cell, with a search for lower electronic states, in our DFT code (576 atoms): 82 s on one H200.", "dielectric-dependent r²SCAN hybrid single point of the defect in the dipole's cell, with a search for lower electronic states, in our DFT code (576 atoms): 236 s on one H200.", "dielectric-dependent r²SCAN hybrid single point of the host alone in the dipole's cell, with a search for lower electronic states, in our DFT code (576 atoms): 116 s on one H200.", "r²SCAN relaxation of the host alone in the perfect supercell, with a search for lower electronic states, in our DFT code (576 atoms): 35 s on one H200.", "r²SCAN relaxation of the defect in the perfect supercell, with a search for lower electronic states, in our DFT code, 2 runs (576 atoms): 87 to 110 s each on one H100.", "r²SCAN relaxation of the defect in the perfect supercell, with a search for lower electronic states, in our DFT code, 4 runs (576 atoms): 66 to 100 s each on one H200.", "HSE06 single point of the defect in the perfect supercell, with a search for lower electronic states, in our DFT code, 4 runs (576 atoms): 196 to 309 s each on one H200.", "HSE06 single point of the host alone in the perfect supercell, with a search for lower electronic states, in our DFT code (576 atoms): 79 s on one H200.", "dielectric-dependent r²SCAN hybrid single point of the defect in the perfect supercell, with a search for lower electronic states, in our DFT code (576 atoms): 192 s on one H200.", "dielectric-dependent r²SCAN hybrid single point of the host alone in the perfect supercell, with a search for lower electronic states, in our DFT code (576 atoms): 112 s on one H200."]}